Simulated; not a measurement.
{"formula": "CaSn5Br12", "space_group": "C2/m", "property": "relaxed structure and formation energy", "method": {"name": "r²SCAN+rVV10", "program": "our DFT code", "known_error": "On layered crystals in our tests, it missed measured formation enthalpies by 0.08 eV per atom and volumes by 1.9% on average. Its competing phases and elements may have used any of our builds. Put on one zero, their energies agreed within 0.13 meV per atom in nine of ten, but about one magnetic run in fifty ended in another state."}, "notes": ["The values with spin–orbit coupling rest on a further run, with no atom moved. All the others leave it out. In our tests on six compounds, our DFT code and VASP differed by 0.01 eV per atom on average in the coupling's effect on the formation energy.", "The hull is built from a list of measured and predicted phases of these elements, in the same method. Most of those were relaxed by a learned potential and then loosely by DFT, which in a few left the potential's cell as it was.", "A label such as Sn1 counts that element's sites, in the structure's order.", "The formation energy is relative to fcc Ca, grey Sn and solid Br₂.", "Our list of phases has no other structure of this formula, so none was compared.", "The gap of a halide in r²SCAN+rVV10 is typically 25 to 35% too narrow, by our tests."], "caution": "Some of these results are doubtful; see the notes after them.", "values": {"formation_energy_eV_per_atom": -1.035, "energy_above_hull_meV_per_atom": 42, "cohesive_energy_eV_per_atom": 3.11, "band_gap_eV": 2.33, "density_g_per_cm3": 4.38, "volume_Å3_per_atom": 33.54, "magnetic_order": "none", "formation_energy_with_spin_orbit_eV_per_atom": -1.024, "band_gap_with_spin_orbit_eV": 2.27, "dimensions_of_bonding": 2, "is_polar": false, "nearest_neighbours_Å": {"Ca–Br": 2.9, "Sn–Br": 2.99}, "neighbours": {"Ca": "6 Br at 2.90 Å [CaBr₆ octahedron]", "Sn1, Sn2 and Sn3": "6 Br at 2.99 to 3.00 Å [SnBr₆ octahedron, angles 84 to 94°]", "Br1 and Br4": "3 Sn at 2.99 to 3.00 Å", "Br2 and Br3": "1 Ca at 2.90 Å and 2 Sn at 2.99 Å"}, "lowest_mixture_of_other_formulas": [{"formula": "SnBr2", "space_group": "Pnma", "share_of_atoms": 0.833, "formation_energy_eV_per_atom": -0.832, "structure_is_from": "the Materials Project"}, {"formula": "CaBr2", "space_group": "R-3m", "share_of_atoms": 0.167, "formation_energy_eV_per_atom": -2.298, "structure_is_from": "Alexandria"}], "energy_above_that_mixture_meV_per_atom": 42}, "structure": {"cell": {"a": 7.455, "b": 12.914, "c": 12.784, "beta": 101.21}, "sites": [["Ca", "2a", 0, 0, 0], ["Sn", "2d", 0, 0.5, 0.5], ["Sn", "4g", 0, 0.3333, 0], ["Sn", "4h", 0, 0.1671, 0.5], ["Br", "4i", 0.122, 0, 0.3678], ["Br", "4i", 0.281, 0, 0.8721], ["Br", "8j", 0.2044, 0.1617, 0.128], ["Br", "8j", 0.1224, 0.3336, 0.3664]], "relaxed_in": "r²SCAN+rVV10", "before_relaxation": {"source": "a calculated one from the Alexandria database", "space_group": "C2/m", "cell": {"a": 7.568, "b": 13.169, "c": 13.974, "beta": 90.02}, "sites": [["Ca", "2a", 0, 0, 0], ["Sn", "2d", 0, 0.5, 0.5], ["Sn", "4g", 0, 0.3333, 0], ["Sn", "4h", 0, 0.1666, 0.5], ["Br", "4i", 0.1659, 0, 0.3809], ["Br", "4i", 0.3244, 0, 0.8854], ["Br", "8j", 0.1613, 0.1618, 0.1146], ["Br", "8j", 0.166, 0.3333, 0.381]]}}, "notes_on_the_results": {"notes": ["DFT reaches this structure both by itself and after a learned potential has taken the relaxation's first steps. No distortion of lower symmetry was looked for, except any that an order of spins or orbitals brings, so the crystal may be unstable against one.", "Through its 6 Br, Ca shares edges with 6 Sn. Through their 6 Br, Sn1 and Sn3 each share edges with 6 Sn. Through its 6 Br, Sn2 shares edges with 3 Ca and 3 Sn.", "The strongest bonds, judged by their lengths, form layers, and the shortest contact between those is Br–Br at 3.85 Å.", "The CaBr₂ in the mixture lies 7 meV per atom below a measured form, which is in space group Pnnm (COD 4031227).", "No moments survive from a start with parallel spins.", "Whether the band gap is direct is left open, since the calculated cell is nearly 3 copies of a smaller one, whose bands it folds together."]}, "run_times": {"relaxation_and_ground_state": ["The learned potential PET-MAD, first guess at the structure, which DFT may not use (18 atoms): 15 s on 4 vCPUs (AMD EPYC).", "Our DFT code, r²SCAN+rVV10 single point, 2 runs (18 atoms, 18 k-points, spin-polarised): 8 to 11 s each on 16 vCPUs.", "Our DFT code, r²SCAN+rVV10 single point (18 atoms, 12 k-points): 16 s on 4 vCPUs (Intel Xeon).", "Our DFT code, r²SCAN+rVV10 relaxation, 4 runs (18 atoms): from 11 s (12 k-points, 4 steps) to 21 s (75 k-points, 2 steps) on 16 vCPUs, summing to 67 s.", "Our DFT code, r²SCAN+rVV10 single point with band energies, 2 runs (18 atoms, 18 k-points): 7 s (bands at 12 k-points) and 25 s (bands at 55 k-points) on 16 vCPUs (Intel Xeon).", "Our DFT code, r²SCAN+rVV10+SOC single point with band energies (18 atoms, 12 k-points, bands at 8 k-points): 24 s on 16 vCPUs (Intel Xeon).", "Together these used 40 vCPU-minutes."]}}